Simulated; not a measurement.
{"formula": "WC", "space_group": "P-6m2", "property": "relaxed structure and ground state", "method": {"name": "BLYP", "program": "dft", "in_general": "The crystal is relaxed with density functional theory in a plane-wave PAW code, using BLYP, a GGA functional, with spin. DFT starts from a learned potential's guess (PET-MAD or PET-OMat) where that lies near the starting structure, and from the starting structure too where the guess goes far. A few collinear magnetic orders are tried wherever a moment survives, and the relaxation keeps the starting symmetry unless such an order lowers it. All this is at 0 K, for perfectly ordered crystals, without zero-point energy, spin–orbit coupling, a Hubbard U or long-range dispersion forces."}, "values": {"volume_Å3_per_atom": 10.89, "density_g_per_cm3": 14.94, "formation_energy_eV_per_atom": -0.048, "band_gap_eV": 0.0, "magnetic_order": "none"}, "structure": {"cell": {"a": 2.959, "c": 2.872}, "sites": [["W", "1a", 0, 0, 0], ["C", "1d", "1/3", "2/3", 0.5]], "relaxed_in": "BLYP", "starting_structure": "a measured one from the Crystallography Open Database", "before_relaxation": {"space_group": "P-6m2", "cell": {"a": 2.906, "c": 2.838}, "sites": [["W", "1a", 0, 0, 0], ["C", "1d", "1/3", "2/3", 0.5]]}}, "measured": ["Measured at 300 K: a = 2.906 Å and c = 2.838 Å (Litasov et al., Journal of Applied Physics, 2010; COD 1501516). The relaxed volume is 4.9% larger."], "notes_on_the_results": {"notes": ["Relaxed WC: space group P-6m2, 2 atoms in the primitive cell, 10.89 Å³ per atom, 14.94 g/cm³", "Neighbours: W has 6 C at 2.23 Å and 8 W (2 at 2.87 and 6 at 2.96 Å) [WC₆ trigonal prism]. C has 6 W at 2.23 Å.", "Formation energy: −0.048 eV per atom, from bcc W (space group Im-3m) and graphite (space group P6_3/mmc).", "Magnetism: no moments. No lower state came from starting with parallel spins.", "Band gap (BLYP): none, so it is a metal. Its electrons could fill whole bands, but these overlap the next by at least 1.22 eV. The density of states at the Fermi level, averaged over about 0.1 eV, is 0.16 per eV per atom."]}, "run_times": {"this_calculation": ["BLYP single point, 4 runs (2 atoms): from 1 s (2,940 k-points, light settings) to 7 s (2,940 k-points, spin-polarised, light settings) on 4 vCPUs (Intel Xeon), summing to 20 s.", "BLYP relaxation, 2 runs (2 atoms): 17 s (11,132 k-points, 4 steps) and 46 s (5,202 k-points, 6 steps) on 4 vCPUs (Intel Xeon).", "BLYP single point with band energies (2 atoms, 2,366 k-points, bands at 642 k-points): 5 s on 4 vCPUs (Intel Xeon).", "Together these used 5.9 vCPU-minutes."]}}